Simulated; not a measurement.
{"material": "amorphous SiO₂/largely crystalline HfO₂ with an oxide layer of 75% Mo and 25% La", "family": "dipole layers between amorphous silica and largely crystalline hafnia", "design": {"dopant": "Mo", "codopant": "La", "share": 25}, "added_cations_1e14_per_cm2": {"La": 1.81, "Mo": 5.44}, "method": "Learned potentials made this structure. NEP89 quenched the two films, and PET-MAD relaxed them, and then, with every mass set to 25 u, melted the middle of the stack at 5000 K, held it at 3200 K for 4.5 ps, cooled it to 1400 K in 9 ps and then to 100 K, and relaxed it. r²SCAN at 500 eV (PAW, Γ point, dipole correction) then relaxed it for up to 12 steps, towards 0.12 eV/Å. Atoms tagged 0 stayed where the potentials put them, and those tagged 2 moved as one body. The undoped stacks' and crystalline oxides' values were calculated beforehand in the DFT code, with the same PAW files. A threshold shift is the vacuum step of a blank, which is the same stack with a layer of HfO₂, less this stack's.", "check_against_measurements": "This method missed its check: for six elements, differences between mean shifts were 0.32 V off, where 0.25 was allowed and predicting no change gives 0.44. That supports a large change's direction, and not its size. The other quantities are unchecked. No measured shift was compared for Mo.", "limits": "There is no silicon channel, gate metal or fixed charge, and the layer was put at the interface by hand. The potentials have no explicit long-range electrostatics. PET-MAD's energies favour large dipoles more than r²SCAN's do, so it probably exaggerates differences between layers. The slab's free faces can set its gap. The melt's height is fixed by an assumed volume for each oxide, which the added thickness mostly repeats.", "note": "This is one small glass. Its step scatters from glass to glass by 0.6 to 1.2 V, depending on the layer, so only the mean of many is a prediction. A state's shares are as the DFT code divides it among the atoms, and another division would give other shares.", "zero_of_the_shifts": "The blank only adds HfO₂ to HfO₂, which should shift nothing, yet its vacuum step lies 0.26 ± 0.05 V from that of the stack with no layer, for an unknown cause. So the zero of these shifts is unsure by about that much, and those from the blank were mostly more negative than the measured ones.", "threshold_shift_of_all_cells_V": {"mean": -0.326, "standard_error": 0.084, "cells": 125, "mean_from_the_stack_with_no_layer": -0.053}, "r2SCAN": {"vacuum_step_hafnia_less_silica_eV": -1.792, "slab_gap_eV": 1.804, "highest_filled_state_shares": {"O": 0.94, "Si": 0.04, "Hf": 0.0, "Mo": 0.0, "La": 0.02}, "lowest_empty_state_shares": {"O": 0.36, "Si": 0.0, "Hf": 0.04, "Mo": 0.6, "La": 0.0}, "threshold_shift_V": 0.233, "largest_force_left_eV_per_angstrom": 0.106, "dopants": {"La": {"effective_coordination_number": 4.58, "oxygen_bond_angstrom": 2.384, "share_of_its_oxygens_on_Si": 0.4, "share_of_its_oxygens_on_Hf": 0.2}, "Mo": {"effective_coordination_number": 4.31, "oxygen_bond_angstrom": 1.813, "share_of_its_oxygens_on_Si": 0.11, "share_of_its_oxygens_on_Hf": 0.59}}, "Si_O_Si_bridges": 44, "oxygens_on_one_Si": 8, "O_O_bonds": 0}, "structure_from_the_learned_potentials": {"cell_angstrom": [10.5, 10.5, 30.0], "elements": "O O Si O O O O Si Si O O Si O O O Si O O Si Si Si O O Si O O O Si O O Si Si O O O O O Si Si O O O Si Si O O Si O O Si O O O O O O O O O Si O Si Si O O O O Si Si O O Si O Hf O Hf O Hf Hf O O Hf Hf O O O O Hf O O O O O O O Hf O Hf O Hf O Hf O O Hf O O Hf O O O Hf O Hf O O O O O Hf O O O Hf O O O O Hf Hf O Hf Hf Hf O O O Hf O O O O O Hf O Mo O O O O O O O O O Mo Mo O O O O O O O O La La O Mo Mo Mo O O", "tags": "01110100010100111001001000001100110001001010111011101010000110101111011111221112112122221122211211111212211122222222111112111212122112122221122211111111111111111111111111111", "positions_angstrom": [[2.293, 9.936, 6.977], [7.646, 0.691, 9.975], [6.097, 6.799, 11.982], [2.993, 5.375, 10.703], [10.026, 10.475, 7.182], [10.189, 8.088, 11.279], [7.614, 9.796, 5.873], [3.198, 8.731, 6.382], [0.568, 2.601, 8.45], [4.82, 1.812, 12.499], [9.346, 1.275, 5.085], [4.112, 1.642, 11.028], [1.461, 1.271, 8.458], [9.196, 4.045, 5.217], [3.481, 10.179, 13.539], [7.0, 6.272, 9.359], [5.194, 9.573, 15.316], [6.15, 9.936, 8.029], [1.002, 10.329, 7.876], [7.859, 4.541, 11.327], [3.392, 6.002, 7.259], [3.493, 7.612, 7.535], [9.21, 5.508, 11.483], [0.441, 7.893, 5.582], [5.853, 1.203, 6.067], [0.282, 7.858, 7.224], [1.754, 5.787, 7.325], [6.083, 5.442, 6.524], [8.39, 7.141, 9.524], [4.962, 0.495, 10.239], [0.398, 6.431, 8.034], [9.341, 2.633, 6.006], [7.379, 4.755, 9.783], [3.933, 2.999, 10.19], [2.081, 8.043, 5.31], [0.166, 2.857, 6.908], [4.703, 9.292, 5.901], [3.052, 4.212, 9.572], [6.062, 10.117, 6.412], [10.09, 9.16, 5.001], [0.858, 3.128, 15.939], [6.029, 2.026, 8.528], [1.353, 1.614, 15.54], [9.2, 10.286, 5.777], [0.939, 9.495, 9.364], [1.553, 3.725, 9.12], [1.129, 8.872, 10.856], [9.614, 5.577, 7.438], [9.472, 0.693, 11.719], [2.218, 0.432, 12.813], [9.786, 2.326, 9.458], [6.267, 6.156, 7.967], [1.676, 1.477, 13.93], [4.55, 5.86, 6.058], [2.623, 1.126, 11.413], [10.116, 6.56, 5.07], [7.469, 5.895, 5.751], [5.995, 3.833, 6.528], [8.076, 2.392, 6.986], [6.228, 0.587, 9.218], [7.085, 7.937, 12.529], [9.087, 5.544, 5.862], [8.821, 1.675, 10.645], [3.85, 4.76, 8.228], [2.459, 7.943, 10.872], [4.512, 6.875, 12.396], [5.944, 6.942, 10.355], [3.02, 6.641, 11.733], [6.465, 2.39, 7.01], [8.151, 2.967, 11.451], [0.401, 6.392, 9.61], [9.604, 6.75, 10.535], [6.328, 4.559, 21.374], [8.186, 0.405, 20.842], [4.562, 0.527, 22.99], [8.054, 1.789, 24.568], [5.816, 7.976, 17.759], [9.655, 8.369, 19.556], [9.353, 0.052, 17.047], [6.3, 2.94, 24.997], [7.849, 9.34, 19.493], [6.017, 8.536, 19.699], [9.8, 4.374, 23.466], [0.938, 2.387, 19.058], [4.561, 5.777, 22.984], [9.807, 0.498, 24.943], [1.05, 0.532, 22.985], [4.556, 7.036, 24.566], [9.855, 4.2, 17.777], [4.844, 1.942, 19.099], [9.809, 8.19, 24.995], [8.057, 8.505, 23.182], [4.559, 8.504, 23.177], [6.23, 9.952, 21.294], [5.929, 2.134, 21.36], [4.555, 1.789, 24.568], [8.472, 6.822, 19.021], [0.918, 5.866, 20.883], [6.961, 7.187, 15.306], [9.4, 2.638, 19.083], [4.004, 7.47, 19.977], [1.051, 1.79, 24.567], [9.888, 9.76, 21.295], [1.051, 3.256, 23.176], [1.053, 7.04, 24.562], [2.779, 9.869, 21.362], [1.314, 7.854, 19.922], [2.83, 2.003, 18.418], [6.31, 0.499, 24.94], [4.554, 3.251, 23.174], [2.803, 5.747, 24.928], [9.807, 9.626, 23.469], [8.05, 5.782, 22.985], [2.802, 4.37, 23.463], [8.051, 3.255, 23.178], [1.045, 5.78, 22.982], [4.151, 7.022, 15.567], [2.781, 5.022, 21.31], [6.389, 6.986, 20.864], [8.931, 7.532, 16.123], [7.469, 1.687, 19.412], [2.804, 8.187, 24.994], [4.999, 4.437, 19.362], [4.369, 0.674, 20.924], [9.749, 7.078, 21.146], [6.304, 5.747, 24.942], [8.906, 5.536, 15.87], [6.304, 8.189, 24.999], [4.618, 5.755, 20.869], [6.31, 9.622, 23.471], [8.062, 0.532, 22.987], [0.944, 0.823, 20.746], [8.157, 5.785, 20.73], [6.302, 4.374, 23.468], [9.893, 4.585, 21.195], [9.802, 2.941, 24.995], [2.804, 0.498, 24.936], [8.056, 7.037, 24.57], [2.803, 2.938, 24.994], [6.826, 0.31, 13.612], [5.129, 1.786, 15.238], [1.056, 8.506, 23.172], [9.8, 5.748, 24.938], [2.807, 9.622, 23.469], [8.079, 9.433, 16.073], [5.541, 7.972, 15.976], [6.72, 5.266, 12.254], [8.837, 2.026, 17.176], [9.682, 1.87, 21.044], [2.551, 1.264, 16.59], [10.061, 8.022, 14.636], [1.209, 5.376, 18.939], [0.231, 0.439, 15.728], [1.28, 5.942, 16.259], [1.208, 9.726, 12.314], [5.175, 0.688, 13.98], [8.355, 3.801, 16.216], [4.439, 9.843, 19.329], [2.744, 8.327, 17.559], [2.801, 3.829, 17.607], [2.768, 1.851, 20.659], [10.06, 8.543, 17.551], [8.215, 3.084, 14.69], [2.048, 6.536, 13.013], [1.908, 10.426, 19.026], [1.912, 7.81, 14.749], [8.748, 9.465, 13.03], [6.796, 3.956, 16.89], [2.743, 8.779, 19.193], [1.156, 4.563, 17.298], [6.179, 3.115, 19.896], [7.833, 4.048, 19.542], [9.778, 0.363, 19.065]]}, "structure_after_r2SCAN": {"cell_angstrom": [10.5, 10.5, 30.0], "elements": "O O Si O O O O Si Si O O Si O O O Si O O Si Si Si O O Si O O O Si O O Si Si O O O O O Si Si O O O Si Si O O Si O O Si O O O O O O O O O Si O Si Si O O O O Si Si O O Si O Hf O Hf O Hf Hf O O Hf Hf O O O O Hf O O O O O O O Hf O Hf O Hf O Hf O O Hf O O Hf O O O Hf O Hf O O O O O Hf O O O Hf O O O O Hf Hf O Hf Hf Hf O O O Hf O O O O O Hf O Mo O O O O O O O O O Mo Mo O O O O O O O O La La O Mo Mo Mo O O", "tags": "01110100010100111001001000001100110001001010111011101010000110101111011111221112112122221122211211111212211122222222111112111212122112122221122211111111111111111111111111111", "positions_angstrom": [[2.293, 9.936, 6.977], [7.662, 0.668, 9.954], [6.05, 6.754, 11.972], [3.005, 5.349, 10.675], [10.026, 10.475, 7.182], [10.136, 8.046, 11.216], [7.614, 9.796, 5.873], [3.198, 8.731, 6.382], [0.568, 2.601, 8.45], [4.606, 1.804, 12.522], [9.346, 1.275, 5.085], [4.045, 1.606, 10.989], [1.461, 1.271, 8.458], [9.196, 4.045, 5.217], [3.263, 10.166, 13.452], [6.975, 6.255, 9.36], [4.971, 9.256, 14.977], [6.15, 9.936, 8.029], [1.002, 10.329, 7.876], [7.811, 4.507, 11.309], [3.392, 6.002, 7.259], [3.493, 7.612, 7.535], [9.165, 5.466, 11.47], [0.441, 7.893, 5.582], [5.853, 1.203, 6.067], [0.282, 7.858, 7.224], [1.754, 5.787, 7.325], [6.083, 5.442, 6.524], [8.365, 7.112, 9.508], [4.987, 0.491, 10.265], [0.398, 6.431, 8.034], [9.341, 2.633, 6.006], [7.338, 4.735, 9.768], [3.912, 2.967, 10.159], [2.081, 8.043, 5.31], [0.166, 2.857, 6.908], [4.703, 9.292, 5.901], [3.048, 4.194, 9.549], [6.062, 10.117, 6.412], [10.09, 9.16, 5.001], [0.297, 2.898, 15.632], [6.029, 2.026, 8.528], [0.906, 1.435, 15.216], [9.2, 10.286, 5.777], [0.906, 9.465, 9.322], [1.547, 3.723, 9.115], [1.076, 8.797, 10.784], [9.614, 5.577, 7.438], [9.524, 0.733, 11.656], [2.054, 0.4, 12.64], [9.767, 2.355, 9.424], [6.267, 6.156, 7.967], [1.39, 1.454, 13.667], [4.55, 5.86, 6.058], [2.544, 1.035, 11.244], [10.116, 6.56, 5.07], [7.469, 5.895, 5.751], [5.995, 3.833, 6.528], [8.076, 2.392, 6.986], [6.231, 0.587, 9.214], [7.044, 7.867, 12.538], [9.087, 5.544, 5.862], [8.821, 1.686, 10.6], [3.85, 4.76, 8.228], [2.436, 7.912, 10.802], [4.464, 6.864, 12.38], [5.913, 6.92, 10.35], [2.992, 6.619, 11.68], [6.465, 2.39, 7.01], [8.102, 2.938, 11.402], [0.383, 6.343, 9.608], [9.57, 6.692, 10.512], [5.73, 4.127, 21.026], [7.562, 0.106, 20.491], [3.976, 0.144, 22.633], [7.468, 1.406, 24.212], [5.409, 7.731, 17.418], [9.057, 8.044, 19.206], [8.986, -0.288, 16.652], [5.714, 2.557, 24.64], [7.28, 9.048, 19.16], [5.498, 8.132, 19.384], [9.215, 3.991, 23.109], [0.384, 2.074, 18.816], [3.976, 5.393, 22.627], [9.222, 0.115, 24.586], [0.465, 0.149, 22.628], [3.97, 6.653, 24.209], [9.353, 3.908, 17.468], [4.247, 1.573, 18.841], [9.224, 7.806, 24.639], [7.472, 8.121, 22.825], [3.973, 8.12, 22.82], [5.652, 9.536, 20.974], [5.53, 1.661, 21.007], [3.969, 1.406, 24.212], [7.804, 6.528, 18.73], [0.334, 5.553, 20.546], [6.643, 6.734, 15.071], [8.851, 2.32, 18.694], [3.438, 7.065, 19.586], [0.466, 1.406, 24.21], [9.277, 9.433, 20.948], [0.465, 2.873, 22.819], [0.468, 6.656, 24.205], [2.242, 9.451, 20.996], [0.742, 7.582, 19.615], [2.269, 1.729, 18.159], [5.725, 0.115, 24.583], [3.968, 2.867, 22.817], [2.218, 5.364, 24.571], [9.221, 9.243, 23.112], [7.464, 5.399, 22.628], [2.217, 3.986, 23.106], [7.466, 2.872, 22.821], [0.46, 5.397, 22.625], [3.809, 6.741, 15.306], [2.197, 4.64, 20.945], [5.788, 6.576, 20.573], [8.627, 7.184, 15.623], [6.92, 1.346, 18.958], [2.219, 7.804, 24.637], [4.517, 4.074, 18.969], [3.822, 0.298, 20.581], [9.16, 6.742, 20.799], [5.719, 5.364, 24.585], [8.778, 5.18, 15.351], [5.719, 7.805, 24.642], [4.029, 5.358, 20.48], [5.724, 9.239, 23.114], [7.476, 0.148, 22.63], [0.334, 0.488, 20.388], [7.576, 5.434, 20.385], [5.717, 3.99, 23.111], [9.332, 4.246, 20.832], [9.216, 2.557, 24.639], [2.219, 0.114, 24.579], [7.47, 6.653, 24.213], [2.218, 2.555, 24.637], [6.612, 0.182, 13.406], [5.025, 1.48, 15.285], [0.471, 8.123, 22.815], [9.215, 5.365, 24.581], [2.222, 9.239, 23.112], [7.804, 9.133, 15.551], [5.241, 7.644, 15.638], [6.664, 5.217, 12.233], [8.446, 1.671, 16.782], [9.064, 1.533, 20.672], [2.055, 1.065, 16.305], [9.855, 7.799, 14.292], [0.624, 5.181, 18.598], [-0.153, 0.171, 15.293], [0.918, 5.73, 15.952], [1.099, 9.648, 12.217], [4.994, 0.552, 13.891], [8.161, 3.459, 15.698], [3.934, 9.447, 19.018], [2.21, 8.05, 17.251], [2.234, 3.576, 17.34], [2.193, 1.468, 20.404], [9.548, 8.156, 17.214], [8.111, 2.64, 14.213], [1.955, 6.489, 12.895], [1.426, 10.148, 18.668], [1.659, 7.764, 14.594], [8.661, 9.503, 12.888], [6.569, 3.702, 16.215], [2.194, 8.468, 18.904], [0.651, 4.359, 16.962], [5.661, 2.735, 19.558], [7.275, 3.711, 19.18], [9.302, -0.011, 18.698]]}, "run_times": ["melt and quench of 2 cells with the learned potential PET-MAD, 64 runs (173 atoms): 2,351 to 5,609 s each on 4 vCPUs (AMD EPYC, Intel Xeon).", "r²SCAN relaxation, 127 runs (173 atoms): 161 to 933 s each on 16 vCPUs (AMD EPYC, Intel Xeon).", "HSE06 single point, 4 runs (173 atoms): 524 to 1,061 s each on 16 vCPUs (AMD EPYC, Intel Xeon)."]}